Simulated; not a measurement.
{"formula": "Mn2N", "space_group": "P4_2/mnm", "property": "Bader charges", "method": {"name": "r²SCAN, with Bader's analysis of the density", "program": "our DFT code", "known_error": "In our tests on over 100 crystals, our DFT code's and VASP's mean charges of an element differed by 0.01 e in the median, and by about 0.3 e at most, in perchlorates, where our DFT code's match a calculation with all the electrons."}, "notes": ["A Bader charge is not an oxidation state: in a salt it's usually smaller, and in an alloy it also counts how the atoms share the space.", "Our own script averages the atoms' charges, and gives any maximum of the density on a bond between two like atoms of a non-metal or metalloid to those atoms.", "Electrons between the atoms, as in an electride, count as an atom's unless the density has a maximum there.", "The remaining notes are on the crystal's structure and ground state.", "r²SCAN can give a metal moments that are too large, or that the real one lacks, and can choose the wrong order.", "r²SCAN's large moments on Mn made several metals' volumes over 5% too large in our tests."], "values": {"mean_charges_e": {"Mn": 0.84, "N": -1.68}, "mean_basin_volumes_Å3": {"Mn": 11.9, "N": 10.4}}, "structure": {"cell": {"a": 4.81, "c": 2.951}, "sites": [["Mn", "4f", 0.2972, 0.2972, 0], ["N", "2a", 0, 0, 0]], "relaxed_in": "r²SCAN", "starting_structure": "a calculated one from the Alexandria database"}, "ground_state": {"method": "r²SCAN", "program": "our DFT code", "energy_above_hull_meV_per_atom": 5, "magnetic_order": "antiferromagnetic"}, "notes_on_the_results": {"notes": ["The remaining notes are on the crystal's structure and ground state.", "The crystal's relaxation began in space group Pnnm with 6 atoms in the primitive cell, and ended within 0.03 Å of the higher symmetry of space group P4_2/mnm."]}, "run_times": {"this_property": ["Our DFT code, r²SCAN single point with Bader charges (12 atoms, 720 k-points, spin-polarised): 46 s on 16 vCPUs (AMD EPYC)."]}}